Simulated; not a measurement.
{"material": "amorphous P₂Si₂O₉ on Ge₇Sn", "family": "amorphous insulators on silicon, germanium and other cubic channels", "design": {"channel": "Ge7Sn", "host": "Si", "guest": "P", "share": 0.5, "nitrogen": 0}, "what": "one cell of amorphous P₂Si₂O₉", "formula": "O81P18Si18", "method": "Quenched from the melt with the learned potential PET-MAD, which also gave the vibrations, and relaxed with its cell in r²SCAN (our DFT code). The gap with vibrations is from one snapshot, so its difference from the gap at rest is noisy. A gap is at Γ. It passes over one filled level for every 20 anions, and up to as many empty ones that are spread over fewer than ten atoms. The optical permittivity is from r²SCAN in VASP.", "check_against_measurements": {"summary": "This method failed its check, against internal photoemission from one group on 12 channels and photoemission from seven groups on silicon. Between channels, a change in the insulator's conduction edge over the channel's valence edge was 0.68 eV off (root mean square), where 0.5 was allowed and predicting no change gives 0.70. A change of insulator was 0.69 eV off for electrons, against 0.64, and 0.87 for holes, against 0.92. Without silica, both were about twice as far off as predicting no change. Against internal photoemission, the conduction edges of insulators other than silica lay 0.5 eV too low on silicon, on average, and 0.5 eV too high on germanium. Barriers for holes were 0.7 eV too high on average, and Al₂O₃'s and HfO₂'s on silicon 0.9 to 2.3 eV too high. Nine of the alloy channels weren't compared, SiGe among them. The channel's gap, which the barrier for electrons subtracts, is unchecked, as are the density, the permittivity and the bonds.", "properties": {}}, "caveats": ["By our own rule, a cell is partly crystallised if its cations' strongest Bragg peak is over half a perfect crystal's. Glassy ones have 0.15 to 0.4 of it, and some lie between.", "The hybrid's gaps of these glasses can miss those of real films by about 2 eV either way. Silica's is 9.9 eV against a measured 8.9 (Afanas'ev and Stesmans, 2000)."], "quench_ps": 13.8, "partly_crystallised": false, "density_g_cm3": 2.17, "optical_permittivity_zz": 2.093, "gap_ev": {"r2scan": 5.349, "hse06": 6.455, "dielectric_dependent_pbe0": 9.633, "dielectric_dependent_pbe0_with_vibrations": 9.482}, "cations": {"P": {"anions_around": 4.0, "median_bond_angstrom": 1.566}, "Si": {"anions_around": 4.056, "median_bond_angstrom": 1.627}}, "largest_force_left_ev_angstrom": 0.06, "structure_from_learned_potential": {"lattice_angstrom": [[12.143, 0.0, 0.0], [0.0, 12.143, 0.0], [0.0, 0.0, 12.143]], "sites_fractional": [["P", 0.8353, 0.2096, 0.4839], ["O", 0.4244, 0.6992, 0.7131], ["P", 0.3567, 0.5823, 0.9305], ["O", 0.045, 0.992, 0.3602], ["O", 0.8696, 0.6572, 0.3391], ["O", 0.3079, 0.72, 0.5346], ["O", 0.5591, 0.4239, 0.2461], ["Si", 0.8916, 0.3099, 0.873], ["O", 0.9579, 0.3577, 0.3369], ["P", 0.2562, 0.0691, 0.1609], ["O", 0.4528, 0.3026, 0.3642], ["O", 0.5377, 0.2333, 0.5317], ["O", 0.7709, 0.3283, 0.8147], ["O", 0.7246, 0.6224, 0.9293], ["Si", 0.6408, 0.8632, 0.9194], ["O", 0.8695, 0.0452, 0.2542], ["O", 0.239, 0.6343, 0.9045], ["O", 0.3371, 0.3346, 0.7036], ["O", 0.3841, 0.2831, 0.9394], ["O", 0.8133, 0.2697, 0.1904], ["O", 0.8887, 0.2643, 0.5818], ["O", 0.5021, 0.2344, 0.1719], ["O", 0.108, 0.3742, 0.1909], ["O", 0.7799, 0.6556, 0.1389], ["O", 0.9602, 0.4232, 0.8891], ["P", 0.1018, 0.5028, 0.1595], ["O", 0.8322, 0.6415, 0.7488], ["O", 0.3046, 0.0996, 0.8716], ["P", 0.3666, 0.1681, 0.9634], ["Si", 0.6062, 0.1159, 0.9732], ["O", 0.96, 0.9395, 0.747], ["O", 0.0084, 0.5567, 0.227], ["Si", 0.3349, 0.5188, 0.1756], ["O", 0.4442, 0.092, 0.4158], ["O", 0.2881, 0.8979, 0.9277], ["O", 0.5749, 0.0243, 0.591], ["Si", 0.8338, 0.3534, 0.2936], ["Si", 0.0074, 0.259, 0.6658], ["O", 0.3615, 0.3887, 0.2043], ["O", 0.5778, 0.3752, 0.7543], ["O", 0.0976, 0.5168, 0.0408], ["P", 0.2922, 0.433, 0.7523], ["P", 0.9648, 0.0813, 0.3156], ["O", 0.0221, 0.1147, 0.6468], ["Si", 0.5552, 0.5584, 0.2255], ["O", 0.4261, 0.5895, 0.2421], ["O", 0.4729, 0.0981, 0.9928], ["O", 0.787, 0.4706, 0.2653], ["Si", 0.6805, 0.6639, 0.0507], ["O", 0.6463, 0.6182, 0.3024], ["P", 0.7607, 0.2711, 0.0716], ["O", 0.1306, 0.0381, 0.1441], ["O", 0.6932, 0.159, 0.0666], ["P", 0.142, 0.6877, 0.8319], ["Si", 0.0468, 0.4604, 0.7927], ["Si", 0.3339, 0.8469, 0.4976], ["Si", 0.6252, 0.146, 0.5819], ["Si", 0.4991, 0.9195, 0.5653], ["P", 0.5336, 0.7556, 0.7377], ["O", 0.2335, 0.8968, 0.4291], ["O", 0.5838, 0.5871, 0.0987], ["Si", 0.7764, 0.6044, 0.2631], ["Si", 0.072, 0.3034, 0.2982], ["P", 0.0042, 0.6418, 0.3411], ["O", 0.1833, 0.1012, 0.4822], ["O", 0.6142, 0.2073, 0.8782], ["O", 0.2859, 0.5348, 0.6659], ["O", 0.7786, 0.2914, 0.4039], ["O", 0.0365, 0.5729, 0.4353], ["O", 0.7405, 0.13, 0.5116], ["O", 0.6741, 0.1968, 0.6933], ["O", 0.3401, 0.7591, 0.0828], ["O", 0.2767, 0.1132, 0.2694], ["O", 0.4511, 0.6554, 0.9214], ["O", 0.6468, 0.9928, 0.9397], ["O", 0.3331, 0.2456, 0.5117], ["O", 0.3429, 0.5238, 0.0425], ["Si", 0.1355, 0.9816, 0.4603], ["O", 0.2075, 0.7261, 0.7254], ["O", 0.164, 0.3004, 0.3913], ["O", 0.2848, 0.1525, 0.066], ["O", 0.5674, 0.8218, 0.6349], ["O", 0.0563, 0.7462, 0.3094], ["O", 0.6376, 0.7906, 0.0301], ["O", 0.371, 0.9195, 0.61], ["O", 0.0883, 0.7798, 0.8854], ["O", 0.0769, 0.9357, 0.5719], ["O", 0.1527, 0.8523, 0.0757], ["O", 0.6231, 0.6672, 0.756], ["O", 0.1663, 0.9951, 0.7442], ["O", 0.8633, 0.2513, 0.9928], ["O", 0.3675, 0.485, 0.8457], ["O", 0.0641, 0.5944, 0.7928], ["O", 0.0366, 0.1763, 0.2657], ["O", 0.9639, 0.2307, 0.7948], ["P", 0.2804, 0.8571, 0.0515], ["P", 0.4378, 0.2067, 0.4511], ["O", 0.2121, 0.5475, 0.2154], ["O", 0.1108, 0.015, 0.9483], ["O", 0.1282, 0.2738, 0.6013], ["O", 0.5326, 0.8381, 0.8352], ["P", 0.4713, 0.3292, 0.2375], ["O", 0.1773, 0.4219, 0.8092], ["P", 0.7448, 0.6824, 0.8175], ["P", 0.6529, 0.2881, 0.7851], ["Si", 0.3041, 0.6662, 0.6552], ["P", 0.0734, 0.9558, 0.0566], ["O", 0.4615, 0.8604, 0.4488], ["O", 0.9577, 0.9356, 0.0712], ["O", 0.9282, 0.14, 0.4322], ["O", 0.0024, 0.3993, 0.685], ["P", 0.0445, 0.9961, 0.6843], ["O", 0.3205, 0.9602, 0.1256], ["O", 0.6984, 0.3704, 0.0454], ["Si", 0.1993, 0.2307, 0.5001], ["Si", 0.2155, 0.9982, 0.8666], ["O", 0.7416, 0.8102, 0.8448]]}, "structure_after_r2scan": {"lattice_angstrom": [[11.997, -0.253, -0.497], [-0.253, 11.96, 0.258], [-0.497, 0.258, 12.612]], "sites_fractional": [["P", 0.8312, 0.2041, 0.4662], ["O", 0.4388, 0.6816, 0.7194], ["P", 0.3482, 0.5848, 0.9372], ["O", 0.0378, 0.9847, 0.3713], ["O", 0.8912, 0.6441, 0.3506], ["O", 0.3103, 0.7067, 0.5402], ["O", 0.5629, 0.4179, 0.2558], ["Si", 0.9023, 0.302, 0.8624], ["O", 0.9605, 0.3538, 0.3411], ["P", 0.2368, 0.0634, 0.1579], ["O", 0.439, 0.3082, 0.3732], ["O", 0.5439, 0.2365, 0.5332], ["O", 0.7768, 0.3291, 0.8111], ["O", 0.7414, 0.6281, 0.9491], ["Si", 0.6485, 0.8656, 0.9214], ["O", 0.8698, 0.0337, 0.2436], ["O", 0.2246, 0.6145, 0.8981], ["O", 0.3503, 0.3255, 0.7351], ["O", 0.3865, 0.2929, 0.9677], ["O", 0.8346, 0.2747, 0.174], ["O", 0.8929, 0.2677, 0.5552], ["O", 0.4963, 0.2218, 0.2033], ["O", 0.1079, 0.373, 0.2042], ["O", 0.7949, 0.6712, 0.1522], ["O", 0.9786, 0.4157, 0.8726], ["P", 0.1013, 0.504, 0.1689], ["O", 0.8518, 0.6552, 0.7833], ["O", 0.3022, 0.1172, 0.876], ["P", 0.3704, 0.1727, 0.9744], ["Si", 0.6104, 0.1208, 0.9622], ["O", 0.9537, 0.9317, 0.7402], ["O", 0.0199, 0.556, 0.2392], ["Si", 0.3382, 0.5164, 0.1713], ["O", 0.4215, 0.096, 0.4326], ["O", 0.2576, 0.9168, 0.942], ["O", 0.5792, 0.0215, 0.5953], ["Si", 0.8385, 0.35, 0.2794], ["Si", 0.0038, 0.2543, 0.6564], ["O", 0.3612, 0.384, 0.2027], ["O", 0.5869, 0.3715, 0.7243], ["O", 0.0775, 0.5175, 0.0547], ["P", 0.3021, 0.4261, 0.766], ["P", 0.9594, 0.0731, 0.3174], ["O", 0.0039, 0.1108, 0.6361], ["Si", 0.5681, 0.5535, 0.224], ["O", 0.4401, 0.5903, 0.2277], ["O", 0.4803, 0.1041, 0.9935], ["O", 0.7927, 0.4695, 0.251], ["Si", 0.694, 0.6671, 0.0598], ["O", 0.6633, 0.6146, 0.3023], ["P", 0.7807, 0.2779, 0.0552], ["O", 0.1066, 0.0642, 0.1201], ["O", 0.7018, 0.1678, 0.0531], ["P", 0.146, 0.6828, 0.8136], ["Si", 0.0549, 0.4541, 0.7764], ["Si", 0.3304, 0.8388, 0.5071], ["Si", 0.6314, 0.1456, 0.5824], ["Si", 0.5026, 0.9125, 0.5725], ["P", 0.5474, 0.7489, 0.7417], ["O", 0.2227, 0.8921, 0.4481], ["O", 0.6002, 0.5794, 0.1025], ["Si", 0.7924, 0.6046, 0.2674], ["Si", 0.074, 0.3023, 0.3091], ["P", 0.0281, 0.6442, 0.3447], ["O", 0.1829, 0.1005, 0.4943], ["O", 0.6101, 0.2083, 0.8615], ["O", 0.2904, 0.5215, 0.6719], ["O", 0.7735, 0.2778, 0.3753], ["O", 0.0775, 0.5808, 0.4375], ["O", 0.7335, 0.1313, 0.5064], ["O", 0.6874, 0.1905, 0.6927], ["O", 0.2551, 0.7441, 0.0722], ["O", 0.2594, 0.1043, 0.2637], ["O", 0.4325, 0.6756, 0.9392], ["O", 0.6454, 0.997, 0.9337], ["O", 0.3386, 0.2539, 0.5298], ["O", 0.3337, 0.5185, 0.0428], ["Si", 0.1304, 0.9784, 0.4735], ["O", 0.2266, 0.7208, 0.7243], ["O", 0.1669, 0.3028, 0.406], ["O", 0.295, 0.1321, 0.0679], ["O", 0.5776, 0.8137, 0.6397], ["O", 0.0677, 0.754, 0.3034], ["O", 0.6439, 0.7909, 0.0297], ["O", 0.3781, 0.905, 0.6181], ["O", 0.0938, 0.7754, 0.8569], ["O", 0.0696, 0.9327, 0.5789], ["O", 0.0897, 0.877, 0.045], ["O", 0.6393, 0.6656, 0.7735], ["O", 0.1596, 0.0085, 0.7443], ["O", 0.8791, 0.2511, 0.9839], ["O", 0.3744, 0.4927, 0.8567], ["O", 0.0687, 0.5897, 0.7617], ["O", 0.0367, 0.1727, 0.2802], ["O", 0.9597, 0.2241, 0.7812], ["P", 0.22, 0.8564, 0.048], ["P", 0.4309, 0.2123, 0.4631], ["O", 0.2219, 0.5477, 0.2141], ["O", 0.0935, 0.0527, 0.9275], ["O", 0.1325, 0.2675, 0.6102], ["O", 0.543, 0.8342, 0.8296], ["P", 0.4675, 0.3234, 0.2515], ["O", 0.1833, 0.4118, 0.8077], ["P", 0.7623, 0.6905, 0.8412], ["P", 0.6587, 0.2855, 0.7705], ["Si", 0.3127, 0.6548, 0.659], ["P", 0.0378, 0.9975, 0.0261], ["O", 0.4548, 0.8601, 0.459], ["O", 0.9179, 0.9989, 0.0235], ["O", 0.9122, 0.1236, 0.4241], ["O", 0.0038, 0.3949, 0.6718], ["P", 0.0359, 0.9935, 0.6804], ["O", 0.2695, 0.9389, 0.1401], ["O", 0.7237, 0.3806, 0.0243], ["Si", 0.2018, 0.2317, 0.5153], ["Si", 0.2022, 0.0202, 0.8673], ["O", 0.7543, 0.8195, 0.8621]]}, "run_times": ["r²SCAN and HSE06 on the channel's crystal in our DFT code (8 atoms): 55 s on 16 vCPUs (Intel Xeon).", "melt, quench and vibrations of the glass with PET-MAD, 6 runs (117 atoms): 1,514 to 3,008 s each on 4 vCPUs (AMD EPYC, Intel Xeon).", "r²SCAN relaxation of the glass in our DFT code, 6 runs (117 atoms): 183 to 1,057 s each on 16 vCPUs (AMD EPYC).", "levels of the glass in our DFT code, once with HSE06 and twice with dielectric-dependent PBE0, 6 runs (117 atoms): 254 to 480 s each on 16 vCPUs (AMD EPYC).", "melt and quench of the insulator on the channel with PET-MAD, 10 runs (247 atoms): 591 to 1,438 s each on 16 vCPUs (AMD EPYC, Intel Xeon).", "r²SCAN relaxation of the stack in our DFT code, 10 runs (247 atoms): 266 to 717 s each on 16 vCPUs (AMD EPYC, Intel Xeon)."]}